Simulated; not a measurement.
{"formula": "Ga8SbAs7", "space_group": "F-43m", "property": "point defect", "of": {"defect": "Sb vacancy"}, "method": {"name": "HSE06 supercell at one k-point, with the atoms relaxed from where r²SCAN left them after a search in PBEsol, and corrected for its size, with r²SCAN's changes of energy in a larger supercell of 128 atoms", "program": "VASP 6.6.1, with our DFT code for the band gap and the permittivities, and pydefect 0.10.1 for the correction", "known_error": "Seven anion vacancies' levels were 0.5 eV from measured ones on average; those tests had no larger supercell and no relaxation in the hybrid."}, "notes": ["The remaining notes are on the crystal's structure and ground state.", "With spin–orbit coupling a gap in r²SCAN is usually too narrow, so it needn't be nearer the real one than the gap without."], "caution": "Some of these results are doubtful; see the notes after them.", "structure": {"cell": {"a": 11.455}, "sites": [["Ga", "16e", 0.1295, 0.1295, 0.1295], ["Ga", "16e", 0.6247, 0.6247, 0.6247], ["Sb", "4a", 0, 0, 0], ["As", "4b", 0.5, 0.5, 0.5], ["As", "24g", 0.0001, 0.25, 0.25]], "relaxed_in": "r²SCAN", "starting_structure": "an ordered model of a disordered alloy, made by putting other elements into a structure from the Materials Project or the Crystallography Open Database and relaxing it with the learned potential PET-OMat"}, "values": {"host_band_gap_eV": 0.91, "stable_charges": null, "transition_levels": [{"charges": "+1/0", "above_valence_band_eV": null, "below_conduction_band_eV": null}]}, "ground_state": {"method": "r²SCAN", "program": "our DFT code", "energy_above_hull_meV_per_atom": 18, "magnetic_order": "none"}, "notes_on_the_results": {"notes": ["Charges from +3 to +1 were calculated, in a supercell of 64 atoms whose images lie 11.5 Å apart. There, at one mean-value k-point, away from Γ, VASP relaxed seven defect structures with PBEsol, and then, with r²SCAN, the best at each charge that the defect held. A relaxation stops, often at its first step in the second functional, once it is predicted to gain under 4 meV more in the first or 8 meV in the second, and that gain is counted. One that runs out of steps may have up to 50 meV left. The size correction (after Kumagai and Oba) uses a static permittivity of 13.2, from our DFT code's perturbation theory with r²SCAN. That functional gives this crystal a direct gap of only 0.55 eV, so the permittivity is a rough one, from a coarse k-mesh that avoids the points of high symmetry.", "VASP then relaxed the perfect cell and three of the defect's structures in HSE06, on the same lattice. The perfect cell's atoms hardly moved. The valence-band top is the perfect cell's highest level, moved by r²SCAN's step from its k-point to the true top, and the gap of 0.9 eV is HSE06's by our DFT code. These values leave out spin–orbit coupling, which narrows the ground state's gap by 0.14 eV.", "The study in r²SCAN has these doubts. A separate search, for the crystal's doping limits, found this defect lower in the first supercell, with a formation energy at the valence-band top of 2.93 eV at a charge of −1, 3.86 eV at −2 and 4.66 eV at −3. So which charges are stable isn't settled, nor is any level or energy that this undercuts. The hybrid started only from its structures, so a level beside a charge of +1, 0, −1, −2 and −3 isn't settled here either.", "With r²SCAN, VASP also relaxed the states that are stable or nearly so in a larger supercell, of 128 atoms whose images lie 16.2 Å apart, and corrected them likewise. That changed their energies by +0.07 eV at +3 and +0.16 eV at +1. HSE06 wasn't run in that cell, and its energies at those charges are given the same changes.", "As the Fermi level rises through the gap, the defect's charge seems to go from +1 to 0. (+1/0) is shallow: no supercell had that charge, and a hydrogen-like model with a calculated band mass of 0.07 free-electron masses binds it by under 0.01 eV. No negative state was found to be stable in the gap.", "Counting from the valence-band top, the study from r²SCAN's energies, in the same gap, has (+1/0) shallow, under 0.01 eV from the conduction-band bottom by a hydrogen-like model. Not all of that study's levels are settled.", "At a charge of +1, its 4 nearest Ga (at first 2.57 Å away) move by up to 0.3 Å outwards and 0.4 Å inwards.", "At a charge of +3 it can rearrange, but the best such structure that was found misses being stable by 0.05 eV where it comes nearest: its 4 nearest Ga (at first 2.57 Å away) move about 0.35 Å outwards.", "The defect's own relaxation in HSE06 gained 0.01 eV at +3, 0.02 eV at +2 and 0.01 eV at +1.", "No run was made at a charge of 0, so a deeper state there isn't ruled out. No run was made at a negative charge, since the search stops where PBEsol shows no level of the defect's own for more electrons, so such a state isn't ruled out.", "The remaining notes are on the crystal's structure and ground state.", "Without spin–orbit coupling, a narrow gap in r²SCAN of a compound of Sb, Te, Hg or Tl can be too wide as well as too narrow."]}, "run_times": {"this_property": ["Our DFT code, r²SCAN single point (16 atoms, 3×3×3 k-mesh): 9 s on 4 vCPUs (Intel Xeon Platinum 8488C).", "Our DFT code, HSE06 single point (16 atoms, 4×4×4 k-mesh): 40 s on 16 vCPUs (AMD EPYC).", "Our DFT code, r²SCAN single point with band energies (16 atoms, 4×4×4 k-mesh, bands at 4 k-points): 15 s on 4 vCPUs (Intel Xeon 6975P-C).", "Our DFT code, r²SCAN DFPT permittivity and Born charges with their ground state (16 atoms, 3×3×3 k-mesh): 7.4 min on 4 vCPUs (Intel Xeon Platinum 8175M).", "Our DFT code, r²SCAN DFPT Γ-point phonons with their ground state (16 atoms, 3×3×3 k-mesh): 15 min on 16 vCPUs (AMD EPYC).", "pydefect, finite-size charge corrections, 15 runs: 2 to 4 s each on 4 vCPUs (AMD EPYC), summing to 43 s.", "Its runs, timed or not, include those on the perfect crystal, and the semilocal search for the defect's structures."]}}